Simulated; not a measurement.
{"formula": "Sr3CoRhO6", "space_group": "C2/c", "property": "electronic permittivity and Born charges", "method": {"name": "HSE06 perturbation theory, with the ions held, on the structure from r²SCAN+U (U = 2.3 eV on Co), in its magnetic order", "program": "dft", "known_error": "In our tests of HSE06 on 15 magnetic insulators, beside four in which it gave no value or didn't finish, the electronic permittivity was typically 6% from the measured one, and no crystal's mean error was much over 10%, except in two compounds of Eu, whose values were 20 and 51% too high, but no tested crystal had a moment on a 4d or 5d metal."}, "notes": ["The indices and the reflectance, at normal incidence, hold well below the gap and above the vibrations, and the polarisability is by Clausius and Mossotti's relation. A single permittivity is a mean over directions, and the single index and the reflectance follow from the mean electronic permittivity. The principal indices are listed lowest first, and the birefringence is their spread.", "Tensors have x along a and y in the plane of a and b, and a Born tensor is that of the atom at its site's listed position, with a row for each direction of the field. An element's sites are numbered in the structure's order.", "The structure's stability wasn't tested in HSE06.", "The remaining notes are on the crystal's structure and ground state.", "r²SCAN+U can choose the wrong magnetic order, or give one to a crystal that really has none.", "With a U, an order of the d orbitals can distort a crystal far more than it really does."], "caution": "Some of these results are doubtful; see the notes after them.", "values": {"electronic_permittivity": 4.75, "refractive_index": 2.18, "principal_refractive_indices": [2.039, 2.043, 2.434], "birefringence": 0.394, "reflectance_below_the_gap": 0.138, "electronic_polarisability_Å3_per_formula_unit": 19.5, "electronic_permittivity_tensor": [[5.19, 0, 0.86], [0, 4.16, 0], [0.86, 0, 4.9]], "born_charges_e": [{"site": "Sr1", "mean": 2.68, "tensor": [[2.9, 0, -0.37], [0, 2.72, 0], [-0.52, 0, 2.41]]}, {"site": "Sr2", "mean": 2.67, "tensor": [[2.29, 0.09, -0.22], [0.17, 2.9, 0.22], [-0.18, 0.26, 2.8]]}, {"site": "Co", "mean": 1.27, "tensor": [[1.28, 0, 0.12], [0, 1.03, 0], [0.12, 0, 1.49]]}, {"site": "Rh", "mean": 3.99, "tensor": [[4.65, 0.5, 2.06], [0.5, 2.85, -0.36], [1.97, -0.07, 4.49]]}, {"site": "O1", "mean": -2.09, "tensor": [[-2.55, 0.47, -0.02], [0.47, -1.73, -0.23], [0.04, -0.36, -2.01]]}, {"site": "O2", "mean": -2.27, "tensor": [[-2.1, -0.46, -0.55], [-0.56, -2.72, -0.22], [-0.43, -0.23, -2.0]]}, {"site": "O3", "mean": -2.27, "tensor": [[-2.06, -0.18, -0.12], [-0.19, -1.75, 0.64], [-0.21, 0.41, -3.0]]}]}, "structure": {"cell": {"a": 9.311, "b": 9.628, "c": 6.588, "beta": 93.9}, "sites": [["Sr", "4e", 0, 0.1147, 0.25], ["Sr", "8f", 0.1829, 0.4318, 0.3819], ["Co", "4e", 0, 0.7439, 0.25], ["Rh", "4c", 0.25, 0.25, 0], ["O", "8f", 0.0572, 0.3463, 0.0296], ["O", "8f", 0.1275, 0.0885, 0.908], ["O", "8f", 0.2295, 0.3169, 0.714]], "relaxed_in": "r²SCAN+U (U = 2.3 eV on Co)", "starting_structure": "a guess, made by putting other elements into another crystal's structure, and relaxing or resizing it with learned potentials"}, "ground_state": {"method": "r²SCAN+U", "program": "dft", "energy_above_hull_meV_per_atom": 0, "magnetic_order": "ferromagnetic", "kind_of_order_is_decided_in_this_method": false}, "notes_on_the_results": {"notes": ["Where the gap without exact exchange is narrow or closed, as it is here, HSE06's electronic permittivity can be far off.", "The remaining notes are on the crystal's structure and ground state.", "The crystal's relaxation began in space group R-3c with 22 atoms in the primitive cell, and didn't keep that symmetry.", "The magnetic order is undecided, since the lowest states are too close to rank with confidence.", "The crystal has moments on Rh, which has no U, and in our tests on such compounds the gap in r²SCAN+U was typically a third of HSE06's.", "The ground state leaves out spin–orbit coupling, which is strong on Rh, and can change or remove the moments, and with them the order and any gap."]}, "run_times": {"this_property": ["HSE06 single point (22 atoms, 30 k-points, spin-polarised): 6.4 min on 16 vCPUs (Intel Xeon).", "HSE06 DFPT permittivity and Born charges with their ground state (22 atoms, 30 k-points, further k-points of its own for the field's response, spin-polarised): 18 min on 32 vCPUs (Intel Xeon).", "Together these used 11 vCPU-hours."]}}